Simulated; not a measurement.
{"material": "MoTeSe on ZrS₂", "family": "stacked monolayers of transition-metal dichalcogenides", "design": {"first": "ZrS2", "second": "MoTeSe"}, "what": "The band offsets of one monolayer on another. The barrier for an electron is the second sheet's conduction edge less the first's, and for a hole the first's valence edge less the second's. Where a sheet's two faces are of different elements, the one named last faces the other sheet. A polar sheet's free structure may be given either way up. No sheet's stability was tested. Structures are Cartesian, in Å.", "method": "Each free sheet is relaxed in r²SCAN+rVV10 within its structure type, after a rough relaxation in PBEsol. Its band edges against the vacuum are HSE06's, with r²SCAN's shift by spin–orbit coupling. A slightly strained common cell, relaxed in r²SCAN+rVV10, adds the dipole that joining makes. It stands for a twisted or incommensurate stack, on which the spacing and binding depend. The sheets' mixing of states and screening of each other are left out, as are excitons, and an alloy is one ordered cell. All is in VASP, without spin polarisation.", "check_against_measurements": {"summary": "Five measured barriers for electrons, all between dichalcogenides of Mo, W or Pt, were missed by 0.07 eV on average, and the difference between two that share a sheet by 0.13 eV, against 0.29 for predicting no change. Three are differences of excitons' energies that neglect their binding, so are probably too small (Baranowski 2017, Catanzaro 2023, Zhao 2024), one is converted from a valence offset (Li 2021, with Goryca 2019's gaps), and the only one from tunnelling spectra was missed by 0.26 eV (Zhang 2025). No polar sheet, no sheet of Zr, Hf or Pd, and no gap or binding energy was checked.", "properties": {"barrier for electrons": {"bar": "missed, with only five measured junctions and four independent changes, where it asks for six of each (their error in a change was 0.13 eV, against 0.29 for predicting none)", "least_change_taken_as_resolved": "0.3 eV"}}, "failed": {"barrier for holes": "an error in a change of 1.12 eV, against a bar of 0.35 and 1.07 for predicting no change, mostly through three doubtful measurements among nine"}}, "first": {"name": "ZrS2", "formula": "ZrS2", "structure_type": "octahedra, like CdI₂", "edges_against_the_facing_vacuum_eV": {"r2SCAN": {"valence": -6.782, "conduction": -5.244}, "HSE06": {"valence": -7.099, "conduction": -5.074}, "HSE06_with_spin_orbit_shift": {"valence": -7.056, "conduction": -5.076}}, "edges_in_this_cell's_zone": ["Γ", "M"], "gap_eV": 1.981, "least_direct_gap_eV": 2.562, "vacuum_rise_from_far_to_facing_side_eV": -0.0, "before_relaxing": {"symbols": ["S", "Zr", "S"], "cell": [[3.6751, 0.0, 0.0], [-1.83755, 3.18273, 0.0], [0.0, 0.0, 16.900193]], "positions": [[-0.0, 2.12182, 7.0], [0.0, 0.0, 8.450097], [1.83755, 1.06091, 9.900193]]}, "relaxed": {"symbols": ["S", "Zr", "S"], "cell": [[3.678316, 0.0, 0.0], [-1.839158, 3.185515, 0.0], [0.0, 0.0, 16.88292]], "positions": [[-0.0, 2.123677, 7.0], [-0.0, 0.0, 8.44146], [1.839158, 1.061838, 9.88292]]}}, "second": {"name": "MoTeSe", "formula": "MoTeSe", "structure_type": "trigonal prisms, like MoS₂", "edges_against_the_facing_vacuum_eV": {"r2SCAN": {"valence": -5.721, "conduction": -4.343}, "HSE06": {"valence": -5.924, "conduction": -4.208}, "HSE06_with_spin_orbit_shift": {"valence": -5.808, "conduction": -4.215}}, "edges_in_this_cell's_zone": ["K", "K"], "gap_eV": 1.592, "least_direct_gap_eV": 1.592, "vacuum_rise_from_far_to_facing_side_eV": 0.82, "before_relaxing": {"symbols": ["Se", "Mo", "Te"], "cell": [[3.3536, 0.0, 0.0], [-1.6768, 2.904303, 0.0], [0.0, 0.0, 17.613473]], "positions": [[-0.0, 1.936202, 7.0], [0.0, 0.0, 8.674731], [-0.0, 1.936202, 10.613473]]}, "relaxed": {"symbols": ["Se", "Mo", "Te"], "cell": [[3.423682, 0.0, 0.0], [-1.711841, 2.964995, 0.0], [0.0, 0.0, 17.458476]], "positions": [[-0.0, 1.976664, 7.0], [-0.0, 0.0, 8.606471], [-0.0, 1.976664, 10.458476]]}}, "alignment": "type II, with electrons in ZrS₂ and holes in MoTeSe, 0.84 eV apart", "barriers_from_first_into_second_eV": {"electron": 0.748, "hole": -1.136}, "stack": {"principal_strains": [[-0.0155, -0.0155], [0.0162, 0.0162]], "spacing_A": 3.36, "rigid_binding_meV_per_A2": 15.82, "rise_of_second_sheet_by_the_dipole_eV": -0.113, "before_relaxing": {"symbols": ["S", "Zr", "S", "S", "Zr", "S", "S", "Zr", "S", "S", "Zr", "S", "S", "Zr", "S", "S", "Zr", "S", "S", "Zr", "S", "S", "Zr", "S", "S", "Zr", "S", "S", "Zr", "S", "S", "Zr", "S", "S", "Zr", "S", "Se", "Mo", "Te", "Se", "Mo", "Te", "Se", "Mo", "Te", "Se", "Mo", "Te", "Se", "Mo", "Te", "Se", "Mo", "Te", "Se", "Mo", "Te", "Se", "Mo", "Te", "Se", "Mo", "Te", "Se", "Mo", "Te", "Se", "Mo", "Te", "Se", "Mo", "Te", "Se", "Mo", "Te"], "cell": [[12.544737, 0.0, 0.0], [-6.272369, 10.86406, 0.0], [0.0, 0.0, 23.680396]], "positions": [[-1.045395, 9.053384, 7.0], [-3.136185, 9.053384, 8.44146], [-2.09079, 7.242707, 9.88292], [-1.045395, 5.43203, 7.0], [-3.136185, 5.43203, 8.44146], [-2.09079, 3.621353, 9.88292], [2.09079, 7.242707, 7.0], [-0.0, 7.242707, 8.44146], [1.045394, 5.43203, 9.88292], [5.226974, 9.053384, 7.0], [3.136184, 9.053384, 8.44146], [4.181578, 7.242707, 9.88292], [2.09079, 3.621353, 7.0], [-0.0, 3.621353, 8.44146], [1.045394, 1.810677, 9.88292], [5.226974, 5.43203, 7.0], [3.136184, 5.43203, 8.44146], [4.181579, 3.621353, 9.88292], [-4.181579, 7.242707, 7.0], [6.272368, 7.242707, 8.44146], [7.317763, 5.43203, 9.88292], [2.09079, 0.0, 7.0], [0.0, 0.0, 8.44146], [-5.226975, 9.053384, 9.88292], [5.226974, 1.810677, 7.0], [3.136184, 1.810677, 8.44146], [4.181579, -0.0, 9.88292], [8.363158, 3.621353, 7.0], [6.272369, 3.621353, 8.44146], [7.317763, 1.810677, 9.88292], [8.363159, 0.0, 7.0], [6.272369, 0.0, 8.44146], [1.045394, 9.053384, 9.88292], [-1.045395, 1.810677, 7.0], [9.408553, 1.810677, 8.44146], [10.453947, -0.0, 9.88292], [7.064858, 5.741312, 13.22192], [7.547348, 7.691273, 14.828391], [7.064858, 5.741312, 16.680396], [8.029838, 2.398525, 13.22192], [8.512328, 4.348485, 14.828391], [8.029838, 2.398525, 16.680396], [2.722449, 9.919797, 13.22192], [9.477308, 1.005697, 14.828391], [2.722449, 9.919797, 16.680396], [3.687429, 6.577009, 13.22192], [4.169919, 8.52697, 14.828391], [3.687429, 6.577009, 16.680396], [4.652409, 3.234222, 13.22192], [5.134899, 5.184182, 14.828391], [4.652409, 3.234222, 16.680396], [-0.65498, 10.755494, 13.22192], [6.099879, 1.841394, 14.828391], [-0.65498, 10.755494, 16.680396], [0.31, 7.412706, 13.22192], [0.792489, 9.362667, 14.828391], [0.31, 7.412706, 16.680396], [1.274979, 4.069918, 13.22192], [1.757469, 6.019879, 14.828391], [1.274979, 4.069918, 16.680396], [2.239959, 0.727131, 13.22192], [2.722449, 2.677091, 14.828391], [2.239959, 0.727131, 16.680396], [-3.06743, 8.248403, 13.22192], [-2.58494, 10.198364, 14.828391], [-3.06743, 8.248403, 16.680396], [-2.10245, 4.905615, 13.22192], [-1.61996, 6.855576, 14.828391], [-2.10245, 4.905615, 16.680396], [11.407267, 1.562828, 13.22192], [-0.65498, 3.512788, 14.828391], [11.407267, 1.562828, 16.680396], [6.099878, 9.0841, 13.22192], [0.31, 0.17, 14.828391], [6.099878, 9.0841, 16.680396]]}, "relaxed": {"symbols": ["S", "Zr", "S", "S", "Zr", "S", "S", "Zr", "S", "S", "Zr", "S", "S", "Zr", "S", "S", "Zr", "S", "S", "Zr", "S", "S", "Zr", "S", "S", "Zr", "S", "S", "Zr", "S", "S", "Zr", "S", "S", "Zr", "S", "Se", "Mo", "Te", "Se", "Mo", "Te", "Se", "Mo", "Te", "Se", "Mo", "Te", "Se", "Mo", "Te", "Se", "Mo", "Te", "Se", "Mo", "Te", "Se", "Mo", "Te", "Se", "Mo", "Te", "Se", "Mo", "Te", "Se", "Mo", "Te", "Se", "Mo", "Te", "Se", "Mo", "Te"], "cell": [[12.544737, 0.0, 0.0], [-6.272369, 10.86406, 0.0], [0.0, 0.0, 23.71115]], "positions": [[-1.045739, 9.05274, 7.000716], [-3.136363, 9.054757, 8.469124], [-2.088998, 7.239685, 9.935455], [-1.044656, 5.431641, 7.000412], [9.408187, 5.432842, 8.4678], [10.454174, 3.617332, 9.935052], [2.090035, 7.243819, 7.000546], [-0.000769, 7.24222, 8.469042], [1.046125, 5.434029, 9.935221], [5.227328, 9.053657, 7.000148], [3.136481, 9.052331, 8.469262], [4.184686, 7.246556, 9.929076], [2.088998, 3.620816, 7.000202], [-0.000818, 3.620879, 8.469422], [1.04368, 1.811656, 9.937885], [5.22759, 5.432476, 7.000386], [3.135618, 5.431198, 8.467498], [4.178123, 3.623934, 9.926848], [-4.181086, 7.243988, 7.000416], [6.271568, 7.242603, 8.468707], [7.319701, 5.429337, 9.924558], [2.091424, 0.00061, 7.000182], [-6.5e-05, 0.000147, 8.468697], [7.320672, 9.053518, 9.934111], [5.225939, 1.810883, 7.000385], [3.137017, 1.810848, 8.46937], [4.178195, 0.000141, 9.935574], [8.363352, 3.619466, 7.000279], [6.273086, 3.621669, 8.468609], [7.314151, 1.808415, 9.930539], [8.364397, -0.000651, 7.00041], [6.273318, -0.000139, 8.467897], [1.045326, 9.054888, 9.937227], [-1.045657, 1.810932, 7.0], [9.409298, 1.811115, 8.469142], [10.455253, 0.000312, 9.93779], [7.063113, 5.743933, 13.303091], [7.546844, 7.692898, 14.881636], [7.064662, 5.741347, 16.71115], [8.033205, 2.401627, 13.296625], [8.513023, 4.349507, 14.882083], [8.029714, 2.398704, 16.710703], [2.722007, 9.919034, 13.289998], [9.478232, 1.005414, 14.879875], [2.72274, 9.919703, 16.710177], [3.684249, 6.573683, 13.298304], [4.169037, 8.526744, 14.881012], [3.687435, 6.577005, 16.710762], [4.655676, 3.230905, 13.300932], [5.134163, 5.183749, 14.883187], [4.652415, 3.234381, 16.710831], [-0.652014, 10.755246, 13.291324], [6.101435, 1.840515, 14.882043], [-0.655062, 10.755733, 16.710457], [0.308369, 7.411927, 13.289663], [0.792819, 9.362109, 14.880655], [0.309966, 7.412635, 16.710669], [1.276467, 4.067951, 13.291749], [1.756075, 6.019116, 14.88118], [1.275023, 4.069999, 16.710337], [2.241182, 0.723642, 13.289868], [2.722282, 2.675908, 14.880708], [2.23989, 0.727021, 16.710174], [-3.068569, 8.25088, 13.291649], [-2.584378, 10.19866, 14.880545], [-3.067371, 8.248207, 16.710592], [-2.10172, 4.90965, 13.292691], [-1.620181, 6.856548, 14.881028], [-2.102597, 4.905382, 16.710495], [11.407368, 1.564491, 13.288125], [-0.655049, 3.512837, 14.879567], [11.407031, 1.56265, 16.710029], [6.095697, 9.084456, 13.292813], [0.309745, 0.170328, 14.879135], [6.099859, 9.084213, 16.710335]]}}, "run_times": ["r²SCAN+rVV10 relaxation of a free sheet in VASP, on 9×9 k-points, 2 runs (3 atoms): 276 to 298 s each on 16 vCPUs (Intel Xeon).", "r²SCAN and HSE06 bands of a free sheet in VASP, on 12×12 k-points (3 atoms): 104 s on 16 vCPUs (Intel Xeon).", "r²SCAN bands of a free sheet with spin–orbit coupling in VASP, on 24×24 k-points (3 atoms): 201 s on 16 vCPUs (AMD EPYC).", "r²SCAN and HSE06 bands of a free sheet in VASP, on 18×18 k-points (3 atoms): 312 s on 16 vCPUs (Intel Xeon).", "r²SCAN bands of a free sheet with spin–orbit coupling in VASP, on 36×36 k-points (3 atoms): 416 s on 16 vCPUs (Intel Xeon).", "r²SCAN+rVV10 search for the stack's spacing in VASP, on 2×2 k-points (75 atoms): 898 s on 60 vCPUs (AMD EPYC).", "r²SCAN+rVV10 relaxation of the stack in VASP, on 2×2 k-points (75 atoms): 1,654 s on 60 vCPUs (AMD EPYC).", "r²SCAN+rVV10 energy and dipole of the stack in VASP, on 2×2 k-points (75 atoms): 937 s on 60 vCPUs (AMD EPYC).", "r²SCAN+rVV10 energy and dipole of the stack's lower sheet in VASP, on 2×2 k-points (36 atoms): 437 s on 60 vCPUs (AMD EPYC).", "r²SCAN+rVV10 energy and dipole of the stack's upper sheet in VASP, on 2×2 k-points (39 atoms): 545 s on 60 vCPUs (AMD EPYC)."]}